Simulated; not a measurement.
{"formula": "RhSn", "space_group": "P2_13", "property": "Seebeck coefficient against doping and temperature", "of": {"carriers": "holes"}, "method": {"name": "Boltzmann equation at a constant relaxation time, on HSE06's bands with spin–orbit coupling, as our own script fitted them to its levels and r²SCAN's", "program": "The DFT code and BoltzTraP2 26.3.1", "known_error": "In our tests on five undoped semimetals at 300 K, it had the wrong sign in two, and missed the measured coefficients by 8 to 79 μV/K, while it gave another, Fe₂VAl, a false gap of about 1 eV. In later tests with the DFT code on ScAs and WSi₂, whose bands overlap by over 1 eV, it had the right signs, and missed their small coefficients by up to 7 μV/K. Our only test on a doped crystal whose bands overlap by over 0.1 eV in r²SCAN was Cu₃SbSe₄, which is really a semiconductor, and there it missed measured coefficients by up to 370 μV/K."}, "notes": ["BoltzTraP2 interpolated the bands from 621 k-points that symmetry leaves distinct, and misses further points near the edges by about 3 meV.", "Each mass is that of one parabolic band with as many holes and the same conductivity or Seebeck coefficient. Those are of the holes alone, and count the undoped crystal's own among them.", "While one sign of carrier conducts, the coefficient depends on how the relaxation time changes with energy, and not on its length. The second set of values has scattering in proportion to the density of states, which in doped crystals missed measurements by more, nearly always falling short, and sometimes had the wrong sign. Among undoped semimetals it had the measured sign in CoSi, NbP, NbAs, TaAs and ScAs, but on r²SCAN's bands not in Fe₂VAl.", "Doping only moves the Fermi level in the static crystal's bands, which is crude at 10²¹ per cm³. Phonon drag and polarons are left out, and whether the crystal can be so doped or so heated isn't calculated.", "The remaining notes are on the crystal's structure and ground state.", "A real form can lie above another if it is made at high pressure or temperature. DFT can also misrank two forms, as r²SCAN puts rutile above anatase, and hcp Co above bcc."], "caution": "Some of these results are doubtful; see the notes after them.", "values": {"net_doping_per_cm3": [1e+18, 1e+19, 1e+20, 1e+21], "seebeck_coefficient_microvolt_per_K": {"300 K": [33, 33, 33, 29], "600 K": [44, 44, 46, 51], "900 K": [40, 41, 44, 60]}, "seebeck_coefficient_with_scattering_by_density_of_states_microvolt_per_K": {"300 K": [-11, -11, -7, 3], "600 K": [-32, -32, -30, -14], "900 K": [-42, -42, -41, -32]}, "conductivity_over_relaxation_time_1e18_per_ohm_m_s": {"300 K": [71, 71, 74, 100], "600 K": [73, 73, 75, 99], "900 K": [78, 79, 80, 98]}, "undoped_seebeck_coefficient_microvolt_per_K": {"300 K": 33, "600 K": 44, "900 K": 40}, "undoped_seebeck_coefficient_with_scattering_by_density_of_states_microvolt_per_K": {"300 K": -11, "600 K": -32, "900 K": -42}, "undoped_conductivity_over_relaxation_time_1e18_per_ohm_m_s": {"300 K": 71, "600 K": 73, "900 K": 78}, "undoped_carriers_of_each_sign_per_cm3": {"300 K": 4.9e+20, "600 K": 5.7e+20, "900 K": 6.9e+20}, "fermi_level_below_the_valence_band_top_eV": {"300 K": [0.13, 0.13, 0.14, 0.22], "600 K": [0.12, 0.12, 0.13, 0.2], "900 K": [0.09, 0.1, 0.1, 0.18]}, "conductivity_mass_in_electron_masses": {"300 K": [0.35, 0.35, 0.36, 0.45], "600 K": [0.41, 0.41, 0.42, 0.5], "900 K": [0.5, 0.5, 0.51, 0.58]}, "seebeck_mass_in_electron_masses": {"300 K": [1.8, 1.8, 1.8, 1.8], "600 K": [1.9, 1.9, 1.9, 1.9], "900 K": [1.9, 1.9, 1.9, 2.0]}, "highest_power_factor_over_relaxation_time_1e10_W_per_m_K2_s": {"300 K": 8.5, "600 K": 26, "900 K": 35}, "doping_at_that_power_factor_per_cm3": {"300 K": 5e+20, "600 K": 1e+21, "900 K": 1e+21}, "seebeck_coefficient_at_that_power_factor_microvolt_per_K": {"300 K": 31, "600 K": 51, "900 K": 60}, "overlap_of_these_bands_eV": 0.58}, "structure": {"cell": {"a": 5.154}, "sites": [["Rh", "4a", 0.1055, 0.1055, 0.1055], ["Sn", "4a", 0.4101, 0.4101, 0.4101]], "relaxed_in": "r²SCAN", "starting_structure": "a measured one from the Crystallography Open Database"}, "ground_state": {"method": "r²SCAN", "program": "dft", "energy_above_hull_meV_per_atom": 27, "magnetic_order": "none"}, "notes_on_the_results": {"notes": ["The bands are r²SCAN's, corrected by a fit to HSE06's own levels at 36 k-points. Near the edges the fit misses a point that is left out of it by about 3 meV, on average.", "The bands have an overlap of 0.58 eV, against an overlap of 0.52 eV in r²SCAN with spin–orbit coupling. A narrow gap or an overlap can change much with the method, and these results with it. HSE06 was made self-consistent on a thin k-mesh, which can widen a narrow gap by about 0.05 eV.", "Within 0.3 eV of their top, the valence bands have maxima at M (3 valleys, shared by 2 bands), at a point near k = (0.14, 0.14, 0) (12 valleys, with one spin, 0.04 eV lower), at a point near k = (0.15, 0, 0.14) (12 valleys, with one spin, 0.08 eV lower), at a point near k = (0.12, 0.12, 0.12) (8 valleys, with one spin, 0.19 eV lower) and further off at other points. Here k is in the reciprocal axes of the conventional cell. Valleys with a barrier of under 15 meV between them count as one. Where the coupling parts the spins, a valley that is named for a point may lie beside it.", "If the real crystal has a gap, even HSE06 may leave it too narrow or closed, since the structure was relaxed without one, which can move the bonds that set it.", "The undoped crystal's own electrons and holes change the coefficient by 10 μV/K or more up to 10²¹ per cm³ at 300 K, up to 10²¹ at 600 K and up to 10²¹ at 900 K, and the second set's often at heavier doping and lower temperature too. Those values hang on the overlap, and on giving electrons and holes the same relaxation time.", "The undoped values hang on the overlap, and the coefficient above all on the assumption that electrons and holes have the same relaxation time. At 300, 600 and 900 K the two sets disagree even in its sign, so the bands alone don't settle it.", "The highest power factor is sought among the dopings of 10¹⁷ to 10²¹ per cm³ that give the coefficient the carriers' own sign, and leave the Fermi level within 0.5 eV of the overlap. At 600 and 900 K it is still rising at one of those limits. At 300, 600 and 900 K its coefficient is under 100 μV/K in size, so the carriers' own conduction of heat would leave a poor thermoelectric.", "The remaining notes are on the crystal's structure and ground state.", "The crystal lies 27 meV per atom above another structure of this formula, one built by analogy with a form of RhGe, in space group Pnma."]}, "run_times": {"this_property": ["r²SCAN+SOC single point with band energies, 13 runs (8 atoms, 432 k-points): from 29 s (bands at 6 k-points) to 71 s (bands at 85 k-points) on 16 vCPUs, summing to 11 min.", "Gaussian-process model of a hybrid's correction to the bands, 3 runs: 3 to 4 s each on 4 vCPUs (AMD EPYC), summing to 11 s.", "HSE06+SOC single point with band energies, 2 runs (8 atoms, 32 k-points, light settings): 5.5 min (bands at 12 k-points) and 8.3 min (bands at 18 k-points) on 16 vCPUs (AMD EPYC).", "BoltzTraP2, band interpolation and Boltzmann transport (8 atoms, 18 bands, 621 irreducible k-points): 18 s on 4 vCPUs (AMD EPYC).", "BoltzTraP2, band interpolation and search for valleys (8 atoms, 18 bands, 621 irreducible k-points): 15 s on 4 vCPUs (AMD EPYC).", "Together these used 6.6 vCPU-hours."]}}